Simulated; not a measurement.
{"material": "amorphous Dy₀.₇Ga₀.₃O₁.₅ on 4H-SiC", "family": "amorphous insulators on GaN and silicon carbide", "design": {"channel": "4H-SiC", "host": "Dy", "guest": "Ga", "share": 0.3, "nitrogen": 0}, "what": "one cell of amorphous Dy₀.₇Ga₀.₃O₁.₅", "formula": "Dy28Ga12O60", "method": "Quenched from the melt with the learned potential PET-MAD, which also gave the vibrations, and relaxed with its cell in r²SCAN (our DFT code). The gap with vibrations is from one snapshot, so its difference from the gap at rest is noisy. A gap is at Γ. It passes over one filled level for every 20 anions, and up to as many empty ones that are spread over fewer than ten atoms. The optical permittivity is from r²SCAN in VASP.", "check_against_measurements": {"summary": "Barriers for holes were compared with 18 photoemission values from three groups, mostly of simple oxides on GaN. A change of insulator within one group's values was 0.63 eV off, against 1.03 eV for predicting no change, but among the metal oxides alone it was hardly better than predicting no change. Barriers for electrons failed the same check (1.6 eV off, no better than no change), and oxynitrides, the interface's own dipole and the other properties are unchecked.", "properties": {"barrier for holes": {"bar": "missed, with an error in a change of 0.63 eV, where 0.5 was allowed and predicting no change gives 1.03", "least_change_taken_as_resolved": "0.65 eV"}}, "failed": {"barrier for electrons": "an error in a change of 1.63 eV, against a bar of 0.50 and 1.60 for predicting no change"}}, "known_limit": "Against 12 measured cases on GaN and SiC, ten of this method's conduction edges were within about 0.8 eV, as often high as low. MgO's was about 3 eV too low, and that of an oxide of Al and Ti 1.5 eV too high. So a change in the barrier for electrons between insulators was no better than predicting none. Where our DFT code holds a lanthanide's 4f shell in the core, it uses pslibrary's PAW files with an added f projector. That projector was set by agreement with VASP, so a repeat in VASP isn't wholly independent.", "caveats": ["The learned potential treated Dy as Y. DFT has Dy with its 4f shell in the core, so the edges leave out any 4f levels.", "By our own rule, a cell is partly crystallised if its cations' strongest Bragg peak is over half a perfect crystal's. Glassy ones have 0.15 to 0.4 of it, and some lie between.", "The hybrid's gaps of these glasses can miss those of real films by about 2 eV either way. Silica's is 9.9 eV against a measured 8.9 (Afanas'ev and Stesmans, 2000), and MgO's barriers on GaN are 2.3 eV for holes and 0.1 for electrons, against a measured 1.2 and 2.8 (Supardan and colleagues, 2019)."], "quench_ps": 13.8, "partly_crystallised": false, "density_g_cm3": 7.411, "optical_permittivity_zz": 3.647, "gap_ev": {"r2scan": 3.517, "hse06": 4.54, "dielectric_dependent_pbe0": 5.497, "dielectric_dependent_pbe0_with_vibrations": 5.333}, "cations": {"Dy": {"anions_around": 6.607, "median_bond_angstrom": 2.299}, "Ga": {"anions_around": 4.083, "median_bond_angstrom": 1.856}}, "largest_force_left_ev_angstrom": 0.013, "structure_from_learned_potential": {"lattice_angstrom": [[11.346, 0.0, 0.0], [0.0, 11.346, 0.0], [0.0, 0.0, 11.346]], "sites_fractional": [["Dy", 0.7196, 0.3026, 0.2456], ["O", 0.3009, 0.6002, 0.8978], ["O", 0.791, 0.1041, 0.8735], ["Ga", 0.3841, 0.9564, 0.4453], ["Dy", 0.1055, 0.2608, 0.2318], ["Dy", 0.4302, 0.9473, 0.7136], ["Ga", 0.2197, 0.5531, 0.7597], ["Dy", 0.2325, 0.8039, 0.8574], ["O", 0.5639, 0.616, 0.7871], ["O", 0.7002, 0.3114, 0.0332], ["O", 0.2279, 0.7628, 0.0697], ["Dy", 0.3818, 0.7603, 0.1867], ["O", 0.9914, 0.5803, 0.07], ["Ga", 0.656, 0.0694, 0.7779], ["O", 0.5074, 0.0612, 0.4215], ["Dy", 0.9088, 0.6581, 0.9082], ["Dy", 0.1351, 0.982, 0.3534], ["O", 0.034, 0.0886, 0.8151], ["Dy", 0.5934, 0.8656, 0.972], ["Ga", 0.466, 0.602, 0.9149], ["O", 0.0509, 0.251, 0.0387], ["O", 0.0573, 0.8631, 0.4908], ["Ga", 0.9615, 0.522, 0.6819], ["O", 0.0157, 0.6227, 0.5651], ["Ga", 0.74, 0.7852, 0.3728], ["Dy", 0.9806, 0.5645, 0.2708], ["O", 0.4923, 0.4396, 0.9256], ["O", 0.7924, 0.7725, 0.5234], ["Dy", 0.8632, 0.0888, 0.4686], ["Dy", 0.368, 0.2053, 0.3541], ["Dy", 0.4048, 0.2809, 0.7994], ["O", 0.3002, 0.8493, 0.3518], ["Ga", 0.1029, 0.8751, 0.0689], ["O", 0.7069, 0.8715, 0.1372], ["Dy", 0.6023, 0.0062, 0.2499], ["Dy", 0.4708, 0.362, 0.104], ["O", 0.3487, 0.5685, 0.1655], ["Dy", 0.6825, 0.4491, 0.8485], ["O", 0.0416, 0.8059, 0.9297], ["O", 0.1931, 0.3161, 0.4056], ["Dy", 0.2026, 0.7223, 0.5], ["O", 0.7552, 0.1273, 0.6444], ["O", 0.5098, 0.1794, 0.2003], ["O", 0.7686, 0.7931, 0.9061], ["O", 0.5224, 0.6902, 0.0427], ["Ga", 0.9486, 0.7725, 0.5689], ["Dy", 0.6769, 0.6239, 0.1508], ["O", 0.1431, 0.6187, 0.3547], ["O", 0.2492, 0.1923, 0.7177], ["O", 0.8917, 0.3856, 0.2287], ["O", 0.8165, 0.6764, 0.2806], ["O", 0.3719, 0.2377, 0.9749], ["Dy", 0.8738, 0.9611, 0.192], ["O", 0.3739, 0.6086, 0.4569], ["O", 0.464, 0.9279, 0.1353], ["Dy", 0.478, 0.4927, 0.5985], ["Dy", 0.1881, 0.5675, 0.0583], ["O", 0.5993, 0.634, 0.5547], ["O", 0.9832, 0.1031, 0.3166], ["O", 0.7333, 0.2173, 0.4176], ["O", 0.8189, 0.5734, 0.7454], ["O", 0.2709, 0.0665, 0.4802], ["O", 0.9099, 0.8089, 0.7194], ["O", 0.2396, 0.6941, 0.6887], ["O", 0.5791, 0.358, 0.6964], ["O", 0.7504, 0.1158, 0.1624], ["Dy", 0.1604, 0.3018, 0.5864], ["O", 0.125, 0.4485, 0.1982], ["Dy", 0.9036, 0.2206, 0.738], ["Dy", 0.9065, 0.3938, 0.0325], ["O", 0.5104, 0.1264, 0.7138], ["Dy", 0.3614, 0.0822, 0.0781], ["O", 0.6081, 0.4577, 0.2141], ["Dy", 0.2797, 0.4834, 0.3247], ["O", 0.0466, 0.8696, 0.2178], ["O", 0.8549, 0.357, 0.8521], ["O", 0.5745, 0.7682, 0.3292], ["Dy", 0.8989, 0.9324, 0.8599], ["O", 0.5807, 0.0666, 0.9455], ["O", 0.3245, 0.3286, 0.216], ["Ga", 0.4983, 0.7162, 0.4641], ["O", 0.1983, 0.9984, 0.9955], ["O", 0.4144, 0.8556, 0.8752], ["O", 0.2321, 0.9366, 0.7161], ["O", 0.0328, 0.1339, 0.5877], ["Ga", 0.1472, 0.0667, 0.6895], ["O", 0.4369, 0.8432, 0.5503], ["O", 0.9897, 0.371, 0.6361], ["Dy", 0.5935, 0.2148, 0.5516], ["O", 0.2988, 0.4313, 0.6872], ["O", 0.7695, 0.9496, 0.3633], ["Dy", 0.7046, 0.7322, 0.6981], ["O", 0.0661, 0.5436, 0.8162], ["O", 0.768, 0.5475, 0.0001], ["O", 0.6272, 0.9109, 0.7512], ["Ga", 0.0774, 0.1087, 0.9728], ["O", 0.9664, 0.0031, 0.032], ["O", 0.2351, 0.1051, 0.2306], ["Ga", 0.7037, 0.1524, 0.0098], ["O", 0.4584, 0.3354, 0.4763]]}, "structure_after_r2scan": {"lattice_angstrom": [[11.19, -0.136, -0.106], [-0.136, 10.923, -0.544], [-0.106, -0.544, 11.665]], "sites_fractional": [["Dy", 0.7025, 0.3273, 0.2536], ["O", 0.3049, 0.5763, 0.8998], ["O", 0.7833, 0.1059, 0.8733], ["Ga", 0.3881, 0.9663, 0.4446], ["Dy", 0.1114, 0.2453, 0.2261], ["Dy", 0.4147, 0.9591, 0.7247], ["Ga", 0.2257, 0.5233, 0.7591], ["Dy", 0.2323, 0.7797, 0.8589], ["O", 0.5693, 0.6261, 0.8049], ["O", 0.7085, 0.3135, 0.0466], ["O", 0.2261, 0.7476, 0.062], ["Dy", 0.3806, 0.7532, 0.188], ["O", 0.9974, 0.5869, 0.0604], ["Ga", 0.6766, 0.0634, 0.7484], ["O", 0.5105, 0.071, 0.4142], ["Dy", 0.9096, 0.6408, 0.9056], ["Dy", 0.1393, 0.9662, 0.3436], ["O", 0.0411, 0.0868, 0.8237], ["Dy", 0.5951, 0.8495, 0.9626], ["Ga", 0.4705, 0.5879, 0.9212], ["O", 0.0507, 0.2572, 0.0386], ["O", 0.061, 0.8691, 0.4861], ["Ga", 0.974, 0.5202, 0.6719], ["O", 0.0333, 0.6487, 0.5968], ["Ga", 0.7363, 0.8046, 0.3837], ["Dy", 0.9857, 0.6217, 0.2542], ["O", 0.5056, 0.425, 0.9287], ["O", 0.7955, 0.7494, 0.5124], ["Dy", 0.8709, 0.12, 0.4654], ["Dy", 0.3698, 0.2078, 0.3387], ["Dy", 0.413, 0.2726, 0.8015], ["O", 0.3039, 0.8465, 0.3514], ["Ga", 0.1022, 0.8661, 0.0634], ["O", 0.7011, 0.8767, 0.1236], ["Dy", 0.6055, 0.0218, 0.2418], ["Dy", 0.4535, 0.3667, 0.1067], ["O", 0.3353, 0.5516, 0.1625], ["Dy", 0.6855, 0.452, 0.8402], ["O", 0.0385, 0.7987, 0.9173], ["O", 0.1904, 0.3159, 0.4023], ["Dy", 0.2113, 0.7327, 0.5282], ["O", 0.7672, 0.1423, 0.64], ["O", 0.5197, 0.2035, 0.2068], ["O", 0.7737, 0.7873, 0.8896], ["O", 0.5199, 0.6856, 0.0515], ["Ga", 0.95, 0.7891, 0.5661], ["Dy", 0.6841, 0.6235, 0.1599], ["O", 0.1336, 0.6333, 0.374], ["O", 0.2799, 0.129, 0.7123], ["O", 0.8354, 0.4738, 0.2228], ["O", 0.8247, 0.7383, 0.2642], ["O", 0.3632, 0.2274, 0.9682], ["Dy", 0.8712, 0.9478, 0.1977], ["O", 0.3672, 0.6085, 0.455], ["O", 0.4567, 0.9259, 0.1525], ["Dy", 0.453, 0.5064, 0.6084], ["Dy", 0.1829, 0.5367, 0.0482], ["O", 0.5832, 0.6436, 0.5667], ["O", 0.9926, 0.1012, 0.32], ["O", 0.7365, 0.2491, 0.4231], ["O", 0.8256, 0.5688, 0.7304], ["O", 0.2706, 0.0842, 0.4663], ["O", 0.8907, 0.8663, 0.6968], ["O", 0.2921, 0.6461, 0.6841], ["O", 0.568, 0.3722, 0.6932], ["O", 0.7639, 0.126, 0.1698], ["Dy", 0.1855, 0.2532, 0.5699], ["O", 0.0961, 0.4494, 0.2008], ["Dy", 0.9234, 0.2258, 0.7476], ["Dy", 0.8953, 0.3986, 0.0502], ["O", 0.5294, 0.1291, 0.7136], ["Dy", 0.3741, 0.0569, 0.0503], ["O", 0.5825, 0.4735, 0.2223], ["Dy", 0.2559, 0.489, 0.3249], ["O", 0.0434, 0.8399, 0.2056], ["O", 0.8687, 0.3764, 0.8601], ["O", 0.5739, 0.7684, 0.3398], ["Dy", 0.8988, 0.9339, 0.8707], ["O", 0.5714, 0.0533, 0.9857], ["O", 0.3023, 0.3191, 0.2077], ["Ga", 0.4944, 0.7194, 0.4661], ["O", 0.1977, 0.982, 0.9829], ["O", 0.4003, 0.8818, 0.8889], ["O", 0.2097, 0.885, 0.7029], ["O", 0.0388, 0.1173, 0.6002], ["Ga", 0.1379, 0.0325, 0.6964], ["O", 0.4235, 0.8575, 0.5522], ["O", 0.0089, 0.3588, 0.6323], ["Dy", 0.5933, 0.2283, 0.5481], ["O", 0.295, 0.3865, 0.6948], ["O", 0.7654, 0.9714, 0.37], ["Dy", 0.7121, 0.7329, 0.6938], ["O", 0.0759, 0.5485, 0.8117], ["O", 0.7615, 0.5581, 0.9988], ["O", 0.615, 0.907, 0.7498], ["Ga", 0.0871, 0.1054, 0.9788], ["O", 0.9767, 0.0024, 0.0491], ["O", 0.234, 0.084, 0.2176], ["Ga", 0.7046, 0.1474, 0.0204], ["O", 0.4491, 0.3375, 0.4808]]}, "run_times": ["r²SCAN and HSE06 on the channel's crystal in our DFT code (8 atoms): 8 s on 16 vCPUs (Intel Xeon).", "melt, quench and vibrations of the glass with PET-MAD, 6 runs (100 atoms): 1,215 to 1,821 s each on 4 vCPUs (AMD EPYC, Intel Xeon).", "r²SCAN relaxation of the glass in our DFT code, 6 runs (100 atoms): 254 to 564 s each on 16 vCPUs (AMD EPYC, Intel Xeon).", "levels of the glass in our DFT code, once with HSE06 and twice with dielectric-dependent PBE0, 6 runs (100 atoms): 234 to 419 s each on 16 vCPUs (AMD EPYC).", "melt and quench of the insulator on the channel with PET-MAD, 10 runs (280 atoms): 932 to 1,899 s each on 16 vCPUs (AMD EPYC).", "r²SCAN relaxation of the stack in our DFT code, 10 runs (376 atoms): 204 to 371 s each on 16 vCPUs (AMD EPYC)."]}